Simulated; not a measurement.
{"formula": "VP4O12", "space_group": "C2/m", "property": "band gap", "method": {"name": "HSE06, without phonons or spin–orbit coupling", "program": "dft", "known_error": "In our tests on seven magnetic oxides of Ti or V, HSE06's gap was 0.9 to 2.2 eV wider than the measured one."}, "notes": ["The least direct gap is taken within one spin.", "Excitations within a partly filled d shell can absorb light far below this gap.", "Coordinates of k are in the reciprocal axes of the conventional cell.", "The remaining notes are on the crystal's structure and ground state.", "r²SCAN+U can choose the wrong magnetic order, or give one to a crystal that really has none.", "A U can give moments to a compound with one d electron that really has none, as it does the metal SrVO₃, and VO₂, whose ions really pair."], "caution": "The crystal's structure or ground state is in some doubt; see the notes after the results.", "values": {"band_gap_eV": 2.96, "gap_type": "indirect", "valence_top_at": "zone-boundary point k = (1, 0, 0)", "conduction_bottom_at": "zone-boundary point k = (1, 0, −0.5)", "least_direct_gap_eV": 3.02, "least_direct_gap_at": "zone-boundary point k = (1, 0, 0)", "sizes_of_the_largest_moments_within_atomic_spheres_μB": {"V": 0.8}}, "structure": {"cell": {"a": 16.829, "b": 12.643, "c": 5.172, "beta": 102.7}, "sites": [["V", "4e", 0.25, 0.25, 0], ["P", "8j", 0.0801, 0.2274, 0.1718], ["P", "8j", 0.195, 0.381, 0.4666], ["O", "4g", 0, 0.2821, 0], ["O", "4i", 0.3266, 0, 0.6128], ["O", "8j", 0.0685, 0.1312, 0.3089], ["O", "8j", 0.1093, 0.3276, 0.368], ["O", "8j", 0.1415, 0.2286, 0.9886], ["O", "8j", 0.2216, 0.374, 0.7619], ["O", "8j", 0.2462, 0.1602, 0.6895]], "relaxed_in": "r²SCAN+U (U = 1 eV on V)", "starting_structure": "a calculated one from the Materials Project"}, "ground_state": {"method": "r²SCAN+U", "program": "dft", "energy_above_hull_meV_per_atom": 38, "band_gap_eV": 1.48, "magnetic_order": "ferromagnetic", "kind_of_order_is_decided_in_this_method": false}, "notes_on_the_results": {"notes": ["Both edges belong to the majority spin.", "The remaining notes are on the crystal's structure and ground state.", "Another structure of this formula, one from the Materials Project in space group Pbcn, lies 19 meV per atom below the crystal.", "The magnetic order is undecided, since the lowest states are too close to rank with confidence.", "The gap depends on the order: in r²SCAN+U and on the same k-points, another state, with opposed spins and no net moment, has a gap that is 0.18 eV wider."]}, "run_times": {"this_property": ["HSE06 single point with band energies (34 atoms, 12 k-points, bands at 3 k-points, spin-polarised): 72 s on 16 vCPUs (AMD EPYC)."]}}